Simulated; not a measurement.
{"formula": "TlCuAsCl6", "space_group": "C2", "property": "refractive index and optical absorption", "method": {"name": "r²SCAN+rVV10 by independent particles, moved to HSE06's gap, without excitons, local fields, phonons or spin–orbit coupling", "program": "dft", "known_error": "We have no test on magnets, and in our tests on 54 other crystals with direct gaps over 1.2 eV, it missed the refractive index measured below the gap by 3% on average."}, "notes": ["The onsets share the error of HSE06's gap. In our tests on 44 magnetic insulators of 3d metals, HSE06 missed the measured gap, mostly an edge of absorption, by 0.7 eV on average, and was usually too wide.", "The remaining notes are on the crystal's structure and ground state.", "r²SCAN binds monovalent Cu in halides too weakly against divalent Cu and the metal, by 0.3 to 0.5 eV for each Cu atom in our tests against measurement. So it makes the real CuCl, CuBr and CuI unstable, and halides with less Cu too stable.", "Without a U, the gap in r²SCAN+rVV10 of a compound with moments on an open d shell can be several times too narrow.", "r²SCAN+rVV10 can choose the wrong magnetic order, or give one to a crystal that really has none."], "caution": "The crystal's structure or ground state is in some doubt; see the notes after the results.", "structure": {"cell": {"a": 7.391, "b": 10.426, "c": 6.333, "beta": 104.03}, "sites": [["Tl", "2a", 0, 0, 0], ["Cu", "2b", 0, 0.7521, 0.5], ["As", "2b", 0, 0.3909, 0.5], ["Cl", "4c", 0.1171, 0.6107, 0.7622], ["Cl", "4c", 0.1474, 0.2512, 0.7569], ["Cl", "4c", 0.2118, 0.9074, 0.6466]], "relaxed_in": "r²SCAN+rVV10", "starting_structure": "a calculated one from the Alexandria database"}, "values": {"refractive_index_at_long_wavelengths": 2.1, "electronic_permittivity": 4.43, "refractive_index_at_589_nm": 2.63, "refractive_index_at_589_nm_by_polarisation": {"nearly perpendicular to the ab plane": 2.34, "at 9° from b": 2.36, "along a": 3.2}, "birefringence_at_long_wavelengths": 0.142, "birefringence_at_589_nm": 0.862, "abbe_number": null, "onset_of_direct_absorption_at_1_per_μm_eV": 2.08, "onset_above_band_gap_eV": 0.09, "onset_of_direct_absorption_at_10_per_μm_eV": 2.15, "direct_absorption_at_589_nm_per_μm": 5.2, "efficiency_of_an_ideal_solar_cell_0.5_μm_thick_by_direct_absorption_percent": 19.4}, "ground_state": {"method": "r²SCAN+rVV10", "program": "dft", "energy_above_hull_meV_per_atom": 67, "magnetic_order": "antiferromagnetic"}, "notes_on_the_results": {"notes": ["Every transition is moved up by 1.19 eV, which makes the least direct gap 2.08 eV, as in HSE06. The band gap in HSE06 is 1.99 eV, and without phonons nothing is absorbed between the two.", "The transition across r²SCAN+rVV10's least direct gap is weak: its Kane energy 2|p|²/m is 0.07 eV, as a mean over polarisations. The first transition at that point whose mean Kane energy is 1 eV or more lies 2.79 eV higher. But absorption is strong just above that gap, so the transition across the least direct gap doesn't describe the edge.", "The polarisations' onsets lie close together: their spread, from where one reaches 1 per μm to where all do, is 0.02 eV.", "Up to 9 eV, the mean ε₂, smoothed by 0.1 eV, has peaks of 1.9 at 2.2 eV, 0.94 at 3.6 eV, 4.4 at 5.4 eV and 5.4 at 6.7 eV.", "Light of 589 nm lies above the direct gap, so the index there is the real part of a complex one, which we haven't tested and which can change fast with the wavelength. The mean index doesn't rise from 656 nm to 486, where it is 2.30 and 2.11, so it has no Abbe number.", "The mean indices, the absorption, its onsets and the efficiency are from n and k averaged over the three principal polarisations, whose permittivities are the eigenvalues of the complex tensor. The electronic permittivity is the mean of those eigenvalues in the static limit, and so needn't be the mean index squared. At 589 nm the three polarisations have indices of 2.34, 2.36 and 3.20, and coefficients 4πk/λ of 1.2, 2.0 and 12 per μm. Where the polarisations differ much, a real film or powder can be far from their mean, depending on its grains' size and orientation.", "Sunlight (AM1.5G) offers 14.8 mA/cm² above the band gap of 1.99 eV, of which a film 500 nm thick on a mirror, with no reflection at its front, absorbs 12.5 by direct transitions. With only the radiative loss of a perfect absorber with that gap, a film's efficiency would be 19.4%. That is as uncertain as the absorption near the edge.", "The shift exceeds the gap that it corrects, so the strength of the absorption near the edge is uncertain. Where that absorption is strong, the index is uncertain too, even at long wavelengths. In a magnet one shift for all transitions is crude, and those within an ion's own shell, which colour many such crystals, are missing. Its magnetic order, with its orbitals, has less symmetry than the given structure, and so adds to any difference between polarisations. Domains, or warmth, would average that part out. Local fields, which are strong in a molecule or a molecular ion, would lower the index most along its bonds, and can halve the birefringence. If p, d or f levels of Tl form a band edge, spin–orbit coupling mixes them, which can brighten a weak or forbidden transition, though not one that parity forbids.", "The remaining notes are on the crystal's structure and ground state.", "The crystal's relaxation moved far from the starting structure."]}, "run_times": {"this_property": ["HSE06 single point with band energies (18 atoms, 18 k-points, bands at 11 k-points, spin-polarised): 2.1 min on 16 vCPUs (Intel Xeon).", "r²SCAN+rVV10 single point with independent-particle optics (18 atoms, 90 k-points, 175 bands, k·p interpolation between the k-points, spin-polarised): 4.0 min on 16 vCPUs (Intel Xeon).", "r²SCAN+rVV10 single point with independent-particle optics (18 atoms, 90 k-points, 1 k-point for the optics, 28 empty bands, spin-polarised): 1.9 min on 16 vCPUs (Intel Xeon).", "Together these used 2.1 vCPU-hours."]}}